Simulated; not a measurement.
{"formula": "Ag5Au4Zn", "space_group": "P-1", "property": "orbital make-up of the electronic states", "method": {"name": "r²SCAN, with Löwdin's projections of the states", "program": "our DFT code", "known_error": "In our tests on 61 crystals, our DFT code and VASP agreed within 0.05 eV on a centre and 1 point on a share nine times in ten, but another choice of orbitals often changes a share by 10 to 60% of itself, and typically moves a centre by 0.1 eV, or by 0.3 for an early metal's d and 0.7 for a metal's p."}, "notes": ["Our DFT code projects the states on free atoms' orbitals, made orthogonal by Löwdin's method, and our own script averages over energy, so counts and shares are approximate.", "A shell's centre is the mean energy of the middle 80% of its filled states, over all its element's atoms, and its marks are the means around their 10% and 90% points. Its count includes its share of the bonds, so a formally empty shell has one too.", "In our tests against measurement (in arXiv:1505.05245 and arXiv:2007.11150), r²SCAN put the d states of Zn and Cd 1.6 to 3.2 eV too high.", "Energies are from the Fermi level, and states are counted down to −12 eV, or −17 for Zn 3d. A shell may have gaps between its marks, so its centre is a mean and needn't be a level. Weight in a distant band can pull a mark far out, and the centre too.", "Densities of states are of both spins, and are converged to about 5%, except beside narrow peaks and in dips. Those at the Fermi level are averaged over about 0.1 eV, so beside a steep edge they take in its tail.", "These states are calculated without spin–orbit coupling, which would split Au 5d."], "caution": "Some of these results are doubtful; see the notes after them.", "structure": {"cell": {"a": 4.994, "b": 5.819, "c": 6.41, "alpha": 76.87, "beta": 75.16, "gamma": 73.68}, "sites": [["Ag", "1a", 0, 0, 0], ["Ag", "2i", 0.1994, 0.2996, 0.6066], ["Ag", "2i", 0.3951, 0.1005, 0.2015], ["Au", "2i", 0.1961, 0.7943, 0.6051], ["Au", "2i", 0.3998, 0.5988, 0.1951], ["Zn", "1c", 0, 0.5, 0]], "relaxed_in": "r²SCAN", "starting_structure": "a calculated one from the Alexandria database"}, "values": {"filled_shells": {"Ag 4d": {"electrons_per_atom": 9.9, "centre_eV": -4.78, "lower_mark_eV": -6.3, "upper_mark_eV": -3.2}, "Au 5d": {"electrons_per_atom": 9.8, "centre_eV": -4.48, "lower_mark_eV": -6.3, "upper_mark_eV": -2.8}, "Zn 3d": {"electrons_per_atom": 10.0, "centre_eV": -7.71, "lower_mark_eV": -7.8, "upper_mark_eV": -7.0}}, "states_at_the_fermi_level_per_eV_per_atom": 0.26, "mean_states_per_eV_per_atom_in_ranges_from_the_fermi_level": {"−1.5 to 0 eV": 0.25, "−0.3 to 0 eV": 0.27, "0 to 0.3 eV": 0.26, "0 to 1.5 eV": 0.26}, "shares_at_the_fermi_level_percent": {"Au 5d": 12, "Ag 4d": 8, "the rest": 80}, "states_at_the_fermi_level_per_eV_per_atom_of_its_element": {"Ag 4d": 0.043, "Au 5d": 0.079, "Zn 3d": 0.005}}, "ground_state": {"method": "r²SCAN", "program": "our DFT code", "energy_above_hull_meV_per_atom": 19, "magnetic_order": "none"}, "notes_on_the_results": {"notes": ["Within 1.5 eV of the Fermi level the density of states, per eV and atom and averaged over about 0.1 eV, is highest (0.27) at −0.05 eV. Within 1.5 eV of the Fermi level it is lowest (0.23) at −0.70 eV.", "The rest of the states lies in shells that aren't named, such as most elements' outer s, or in no orbital, as between the atoms. At the Fermi level it is so large that the named shells are a poor description. Most metals' empty p shells aren't projected on, so their neighbours' counts and shares take in part of that weight."]}, "run_times": {"this_property": ["Our DFT code, r²SCAN single point with density of states (10 atoms, 336 k-points, 1,848-point k-mesh for the density of states): 81 s on 16 vCPUs (AMD EPYC)."]}}